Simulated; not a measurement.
{"formula": "La2PtAs", "space_group": "Cmcm", "property": "plasma frequency and Fermi velocity", "method": {"name": "r²SCAN+rVV10", "program": "The DFT code and BoltzTraP2 26.3.1", "known_error": "In our tests on 28 metals, its plasma frequencies missed the measured ones by 13% in the median and were mostly too high, most of all in the magnets Fe and FeSn, at 1.7 and 2.6 times the measured."}, "notes": ["BoltzTraP2 interpolated the bands from 224 irreducible k-points. The sums over the Fermi surface are at 300 K, without spin–orbit coupling. The plasma frequency is Drude's, unscreened. All electrons are taken to have one mean free path λ, which isn't calculated. Correlations that make electrons heavier are left out."], "values": {"plasma_frequency_eV": 3.36, "rms_fermi_velocity_1e5_m_per_s": 3.94, "resistivity_times_mean_free_path_1e-16_ohm_m2": 19.9, "lowest_plasma_frequency_eV": 1.32, "highest_plasma_frequency_eV": 4.09, "resistivity_times_mean_free_path_along_best_axis_1e-16_ohm_m2": 14.3, "resistivity_times_mean_free_path_along_worst_axis_1e-16_ohm_m2": 92.4}, "structure": {"cell": {"a": 4.161, "b": 23.693, "c": 4.412}, "sites": [["La", "4c", 0, 0.0616, 0.25], ["La", "4c", 0, 0.3171, 0.25], ["Pt", "4c", 0, 0.4561, 0.25], ["As", "4c", 0, 0.1881, 0.25]], "relaxed_in": "r²SCAN+rVV10", "starting_structure": "a calculated one from the Alexandria database"}, "ground_state": {"method": "r²SCAN+rVV10", "program": "dft", "energy_above_hull_meV_per_atom": 77, "magnetic_order": "none"}, "notes_on_the_results": {"notes": ["The plasma frequency is 4.09 eV along c, 3.92 along a and 1.32 along b, with a root mean square of 3.36. On their own k-mesh, these sums have 0.76 states per eV and atom at the Fermi level.", "The resistivity times λ is 14.3 × 10⁻¹⁶ Ω m² along a, 14.3 along c and 92.4 along b, with a harmonic mean of 19.9.", "The remaining notes are on the crystal's structure and ground state.", "Spin–orbit coupling takes the ground state's density of states at the Fermi level from 0.73 to 0.58 per eV per atom."]}, "run_times": {"this_property": ["r²SCAN+rVV10 single point with band energies, 3 runs (8 atoms, 200 k-points): from 12 s (bands at 85 k-points) to 26 s (bands at 320 k-points) on 16 vCPUs (AMD EPYC), summing to 53 s.", "BoltzTraP2, band interpolation and Boltzmann transport, 2 runs (8 atoms, 4 bands): 3 s (85 irreducible k-points) and 3 s (224 irreducible k-points) on 4 vCPUs (Intel Xeon).", "Together these used 15 vCPU-minutes."]}}